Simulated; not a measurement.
{"what": "Modifying a surface, as before an etch: added HF, on fluorinated bixbyite Y₂O₃(111), with 3.1 bridging F per nm²", "coverage": "8 HF molecules in the cell, which is 4.1 per nm², or 8 for each (1×1) cell of the unreconstructed face", "series": "The coverage changes, through 1, 2, 4, 6 and 8 in the cell.", "method": "Plane-wave PAW DFT in our DFT code, with a smooth cutoff centred on 570 eV, a Γ-centred 2×2 mesh, a dipole correction, and Gaussian smearing of 0.02 eV, extrapolated to zero. Slabs and gases were relaxed in r²SCAN+rVV10. RPBE, rev-vdW-DF2 and HSE06 are single points on the r²SCAN+rVV10 structures and lattice, and of those only rev-vdW-DF2 has dispersion. The cell keeps the untreated lattice, so a modified layer can be strained. Energies have no zero-point, thermal or spin–orbit terms, and none is a barrier. Each slab's energy had a search for lower electronic states, spin-polarised ones included (a lighter one in HSE06). Each gas is the lowest of a few shapes, in each functional's own lowest spin, which needn't be the measured ground state.", "starting_surface": "Y₄₈F₁₂O₆₆, over 194.0 Å². The slab was cut from the bulk crystal, with 3 trilayers, of which the lowest is held. Some of the top layer's O were each exchanged for two F, at places that were sought with the learned potential PET-MAD and ranked in r²SCAN+rVV10. Its back has the same ending, which is held too.", "search": "Basin hopping with short anneals, on the learned potentials PET-MAD-XS and PET-MAD-S (1.6), which have no spin, tried 12,989 structures, with the added atoms on the surface, in its bonds and beneath it. From the lowest, 200 more were tried on another learned potential. The surface's own atoms could move, but none was added or lost. A structure didn't count if a molecule had come off (but for a hydride that hydrogen bonds hold), if two like added atoms had bonded, if one lay among the held atoms, or if it stood over 6 Å above the starting top. DFT calculated 18 of them and relaxed 13, with PET-MAD-S choosing the optimiser's steps. The lowest in this cell needn't be the real surface's form, nor one that it can reach.", "known_errors": "This surface's values haven't been checked against measurements. On elemental metals, r²SCAN+rVV10 overbound 14 measured adatoms by a mean 12% of their bonds (0.41 eV), and RPBE erred by 5%. Against nine measured enthalpies of reactions among main-group gases, the bare electronic energies were off by a mean 2% (0.16 eV) in r²SCAN+rVV10, 8% in RPBE, 5% in rev-vdW-DF2 and 2% in HSE06. Against four of tungsten's fluorides, which also lack spin–orbit coupling, r²SCAN+rVV10 overbound by a mean 7% (0.9 eV). Removal energies haven't been checked against measurements, and aren't etch rates. They can jump by several eV between coverages, with how well the hole heals. Of about 1,600 whose remaining atoms another calculation also reached, a fifth were over 10% lower with the rest in its lowest known form. RPBE's removal energies can be far below the others'. In one test each on Si, TiN and HfO₂, relaxing the slabs in RPBE at its own volume raised them by 1, 5 and 19% (up to 0.65 eV), which closed under a fifth of that difference. A second search, twice as hard and from another seed, ended over 0.05 eV a cell above or below the first in 3 of 78 plain overlayers, and in 33 of 76 rebuilt layers. Those 33 differed by a median 3% of the mean reaction energy (0.04 eV), and four by over 10%. On the same structures and one k-point, VASP differed from our DFT code by a mean 0.7% in both 173 reaction energies (0.01 eV) and 100 removal energies (0.03 eV). Lower structures can still have been missed. A rebuilt layer's shift of levels depends on the structure that its search ended in, which all the methods share. In 76 such layers a second search moved it by a mean 22% (0.24 eV) in r²SCAN+rVV10, and by up to 2 eV, with a change of sign. It moved 78 plain overlayers' shifts by a mean 4%, and seven of those by 0.05 to 0.5 eV.", "lowest_structure_in_r²SCAN+rVV10": "Back bonds broken in the cell: 2. Added atoms that lie beneath a neighbour, other than H on N, O or a halogen: 3. Still whole: 0 of the 8 HF. New bonds among the surface's own atoms: 2 Y–O.", "reaction_energies_eV (negative is downhill)": [{"reaction": "HF(g) → HF(surface, split or whole)", "mean_from_the_starting_surface": {"r²SCAN+rVV10": -2.38, "RPBE": -1.57, "rev-vdW-DF2": -2.09, "HSE06": -2.05}, "methods_on_its_sign": "they agree", "mean_from_6_to_8_in_the_cell": {"r²SCAN+rVV10": -2.14, "RPBE": -1.35, "rev-vdW-DF2": -1.85, "HSE06": -1.83}}], "taking_off_an_atom": {"about": "The energy to take one atom of the surface into the gas, alone or with ligands from within 5 Å. PET-MAD-S ranked up to 12 unlike atoms that have enough within that reach, mostly with only their own and the nearest others, and DFT relaxed what the easiest of those left behind. That had no further search, so each value is an upper bound on its reaction's energy in this cell. A lone atom was taken from a modified site. Bonds and moves are net changes, since a like atom can drop into the hole. Only these products were tried.", "from_this_surface": [{"leaves_as": "YF₃(g)", "its_unpaired_electrons_in_r²SCAN+rVV10": 0, "energy_eV": {"r²SCAN+rVV10": 7.25, "RPBE": 4.31, "rev-vdW-DF2": 6.35, "HSE06": 6.01}, "methods_on_the_sign": "they agree", "bonds_cut": {"Y–O": 5, "Y–F": 6}, "net_bonds_gained_by_the_rest": {"Y–O": 1, "Y–F": -1}, "its_ligands": "It had 2 of its 3 ligands, and took 1 from other atoms.", "atoms_tried": 12, "largest_move_of_the_rest_Å": 2.34}, {"leaves_as": "H₂O(g)", "its_unpaired_electrons_in_r²SCAN+rVV10": 0, "energy_eV": {"r²SCAN+rVV10": 1.51, "RPBE": 0.85, "rev-vdW-DF2": 1.33, "HSE06": 1.29}, "methods_on_the_sign": "they agree", "bonds_cut": {"Y–O": 3, "O–H": 1}, "net_bonds_gained_by_the_rest": {"Y–F": 2}, "its_ligands": "It had 1 of its 2 ligands, and took 1 from other atoms.", "atoms_tried": 12, "largest_move_of_the_rest_Å": 2.58}]}, "the_modified_layer": {"about": "All in r²SCAN+rVV10, as means over each group. For the surface's own atoms, two numbers are the values before and after the modification. Bonds are judged by distance. A back bond joins two of the starting surface's atoms, other than H and terminal groups, and counts as broken once it's 25% longer or another atom has gone into it. ICOHP (more negative for a stronger covalent bond, and not a bond energy) and the bond order ICOBI come from our DFT code's own, still provisional projection, and compare only between bonds of the same elements. Bader's charges are left out where their basins are in doubt. Löwdin's depend on the projection, and show only trends. An H on an anion can lie near enough to Y to count as bonded to it, here and in the removals, which is only a contact. The starting surface already has atoms like the added ones, so which count as added, here and in the structure, goes only by matching their places, and differs from the net change. That also counts any contact that has only slipped across our limit for a bond, with hardly a move.", "added_atoms": [{"atoms": "4 F, bonded to 3 Y", "height_over_those_Å": 0.39, "Bader_charge_e": -0.85, "Löwdin_charge_e": -0.49, "F–Y": {"length_Å": 2.362, "range_Å": [2.28, 2.49], "ICOHP_eV": -2.49, "ICOBI": 0.25}}, {"atoms": "3 F, bonded to 4 Y, with at least one of those over 0.6 Å above it", "height_over_those_Å": 0.17, "Bader_charge_e": -0.84, "Löwdin_charge_e": -0.43, "F–Y": {"length_Å": 2.36, "range_Å": [2.19, 2.63], "ICOHP_eV": -2.29, "ICOBI": 0.22}}, {"atoms": "1 F, bonded to 1 Y", "height_over_those_Å": 2.15, "Bader_charge_e": -0.83, "Löwdin_charge_e": -0.6, "F–Y": {"length_Å": 2.173, "ICOHP_eV": -4.15, "ICOBI": 0.45}}, {"atoms": "8 H, bonded to 1 O", "height_over_those_Å": 0.9, "Bader_charge_e": 0.57, "Löwdin_charge_e": 0.39, "H–O": {"length_Å": 0.963, "ICOHP_eV": -9.38, "ICOBI": 0.81}}], "net_change_in_the_count_of_F_atoms, by_their_bonds_to_atoms_other_than_H": {"F with 1": 1, "F with 2": -3, "F with 3": 7, "F with 4": 3}, "lowest_and_highest_added_atom_over_the_starting_top_Å": [-3.64, 1.13], "mean_distance_to_the_nearest_like_added_atom_Å": {"F": 3.61, "H": 3.49}, "the_surface's_atoms": [{"atoms": "8 O, bonded to 1 H of the added atoms", "rise_Å": 0.59, "Bader_charge_e": [-1.46, -1.36], "change_of_Löwdin_charge_e": 0.0, "back_bonds_an_atom": {"before": 3.0, "kept": 2.9, "broken": 0.1}, "kept_back_bonds": {"to": "Y", "length_Å": [2.223, 2.453], "ICOHP_eV": [-4.34, -2.58], "ICOBI": [0.607, 0.318]}}, {"atoms": "16 Y, bonded to 1 F of the added atoms", "rise_Å": -0.03, "Bader_charge_e": [2.22, 2.26], "change_of_Löwdin_charge_e": 0.04, "back_bonds_an_atom": {"before": 5.8, "kept": 5.8, "new": {"F": 0.1, "O": 0.1}}, "kept_back_bonds": {"to": "F, O", "length_Å": [2.282, 2.325], "ICOHP_eV": [-3.57, -3.25], "ICOBI": [0.468, 0.417]}}, {"atoms": "3 Y, bonded to 2 F of the added atoms", "rise_Å": 0.04, "Bader_charge_e": [2.2, 2.27], "change_of_Löwdin_charge_e": 0.07, "back_bonds_an_atom": {"before": 5.3, "kept": 5.0, "broken": 0.3, "new": {"F": 0.3}}, "kept_back_bonds": {"to": "O", "length_Å": [2.266, 2.314], "ICOHP_eV": [-3.73, -3.32], "ICOBI": [0.508, 0.436]}}, {"atoms": "1 Y, bonded to 3 F of the added atoms", "rise_Å": 0.05, "Bader_charge_e": [2.19, 2.29], "change_of_Löwdin_charge_e": 0.1, "back_bonds_an_atom": {"before": 5.0, "kept": 4.0, "broken": 1.0}, "kept_back_bonds": {"to": "O", "length_Å": [2.254, 2.365], "ICOHP_eV": [-3.86, -3.09], "ICOBI": [0.542, 0.403]}}], "broken_back_bonds_in_the_cell": 2}, "levels_eV": {"about": "The edges are the highest filled and lowest empty levels on the mesh, from the vacuum over the top face. The whole slab's are often states of its untreated back, so the upper half's take only levels with a third or more of their weight above about the starting slab's middle, and can jump by 1 eV or more as a level crosses that share. They are a thin slab's, which may be surface states, and aren't the bulk's ionisation energy or electron affinity.", "edges": {"r²SCAN+rVV10": {"before": {"whole_slab": [-6.03, -1.8], "upper_half": [-6.03, -1.8]}, "after": {"whole_slab": [-5.03, -1.16], "upper_half": [-5.53, -1.16]}}, "HSE06": {"before": {"whole_slab": [-6.72, -1.59], "upper_half": [-6.72, -1.59]}, "after": {"whole_slab": [-5.68, -1.1], "upper_half": [-6.21, -1.1]}}}, "rise_of_the_vacuum_level_over_the_held_atoms'_potential": {"r²SCAN+rVV10": -0.97, "RPBE": -0.88, "rev-vdW-DF2": -0.95, "HSE06": -1.0}}, "other_structures": {"others_that_r²SCAN+rVV10_relaxed_to_within_0.01_to_0.2_eV_a_cell": 4, "some_with_other_sites_or_bonds (which needn't be the next lowest)": [{"r²SCAN+rVV10_energy_above_this_one_eV_a_cell": 0.06, "added_atoms": "8 H bonded to 1 O; 4 F bonded to 4 Y, with at least one of those over 0.6 Å above it; 3 F bonded to 3 Y; 1 F bonded to 1 Y. Broken bonds of the surface's own: 2. New ones: 2."}, {"r²SCAN+rVV10_energy_above_this_one_eV_a_cell": 4.4, "added_atoms": "7 H bonded to 1 O; 3 F bonded to 3 Y; 2 F bonded to 1 H and 1 Y; 2 F bonded to 2 Y; 1 F bonded to 4 Y; 1 H bonded to 2 F. Broken bonds of the surface's own: 0. New ones: 3."}]}, "structure": {"about": "Relaxed in r²SCAN+rVV10, in Cartesian Å, and without its 34 deepest atoms.", "cell": [[14.966, 0.0, 0.0], [-7.483, 12.961, 0.0], [0.0, 0.0, 28.0]], "added": ["F 5.77 3.22 11.72", "H 11.43 2.24 11.58", "H 9.45 5.55 11.55", "H 7.20 8.71 11.51", "H 3.93 2.07 11.37", "H -2.00 11.87 11.36", "H 5.66 5.19 11.36", "H 3.87 8.80 11.34", "H 7.28 2.23 11.28", "F -1.84 5.40 10.34", "F -0.01 8.66 10.33", "F 7.51 4.29 9.19", "F 5.60 1.11 8.98", "F 5.69 7.63 8.83", "F 1.99 3.21 7.23", "F 7.46 12.94 6.94"], "others": ["O 11.35 2.06 10.64", "O 9.39 5.54 10.59", "O 7.44 8.71 10.58", "O 7.81 1.90 10.55", "F -3.78 8.75 10.54", "O 5.61 5.68 10.53", "F 1.96 11.84 10.50", "O 3.56 1.98 10.49", "F 1.83 5.37 10.48", "O -1.96 11.84 10.40", "F -5.70 11.90 10.40", "O 3.82 8.76 10.39", "F 5.76 11.83 10.36", "F -0.07 2.01 10.29", "Y 5.46 3.31 9.57", "Y 9.35 9.72 9.56", "Y 3.82 12.96 9.56", "Y 7.58 6.56 9.48", "Y 9.48 3.11 9.44", "Y 1.83 3.18 9.42", "Y 3.68 6.47 9.37", "Y 0.12 12.92 9.34", "Y 11.24 6.42 9.27", "Y -0.07 6.47 9.23", "Y -1.86 9.76 9.22", "Y 1.90 9.67 9.21", "Y -3.83 12.87 9.17", "Y 7.48 12.94 9.14", "Y -1.86 3.23 9.11", "Y 5.60 9.84 9.09", "O 11.22 4.24 8.85", "O 3.67 4.33 8.84", "O 1.83 7.49 8.78", "O -1.96 7.62 8.76", "O 0.10 10.81 8.76", "O 0.07 4.29 8.70", "O 9.38 7.73 8.68", "O 9.59 0.93 8.63", "O -3.93 10.67 8.58", "O 3.75 11.00 8.58", "O 1.83 1.00 8.55", "O 12.98 0.99 8.49", "O 7.59 10.72 8.48", "O 5.74 3.25 7.37", "O 7.43 6.32 7.36", "O 9.20 3.31 7.31", "O 3.91 6.62 7.18", "O 7.28 0.08 7.16", "O 11.27 6.29 7.07", "O -3.47 12.93 7.00", "O -0.14 6.54 6.95", "O -1.72 9.82 6.95", "O 1.88 9.55 6.95", "O 5.44 9.52 6.94", "O -1.90 3.46 6.91", "Y 3.92 4.37 6.50", "Y 0.19 10.96 6.47", "Y 1.91 7.31 6.46", "Y -2.09 7.65 6.46", "Y 9.31 7.31 6.42", "Y 9.16 1.24 6.41", "Y 7.45 4.30 6.36", "Y 0.12 4.32 6.32", "Y 11.02 4.18 6.28", "Y -3.70 10.78 6.27", "Y 3.68 10.78 6.27", "Y 5.82 7.41 6.21", "Y 5.62 1.34 6.20", "Y 2.06 0.97 6.13", "Y 7.23 10.74 6.08", "Y 13.17 1.33 6.08", "O -5.68 11.58 5.70", "O 5.37 12.08 5.68", "O 0.25 2.19 5.63", "O -4.04 8.63 5.62", "O 1.98 12.14 5.61", "O 2.08 5.24 5.56", "O 7.74 8.61 5.49", "O 11.06 1.94 5.48", "O 3.71 2.38 5.42", "O 5.65 5.24 5.32", "O 9.16 5.41 5.31", "O 7.57 2.30 5.30", "O -1.66 7.55 4.28", "O -0.11 10.62 4.28", "O 1.77 7.75 4.28", "O 5.52 0.79 4.10", "O 11.52 4.38 4.10", "O 5.41 7.78 4.10", "O 3.71 10.48 4.07", "O -3.45 10.93 4.07", "O -0.26 4.50 4.07"]}, "run_times": ["r²SCAN+rVV10 relaxation of the starting surface in our DFT code, with other functionals' single points (126 atoms): 886 s on 16 vCPUs (AMD EPYC).", "r²SCAN+rVV10 relaxations of a gas in our DFT code, with other functionals' single points, 3 runs (2 to 4 atoms): 286 to 1,851 s each on 8 vCPUs (AMD EPYC, Intel Xeon).", "relaxations with the treatment undone, on the learned potential PET-MAD-S (1.6): 38 s on 16 vCPUs (Intel Xeon).", "HSE06 single points in our DFT code, from r²SCAN+rVV10's states, 2 runs (126 to 138 atoms): 67 to 169 s each on one H100.", "basin hopping on the learned potentials PET-MAD-XS and PET-MAD-S (1.6), 2 runs (142 atoms): 4,420 to 4,472 s each on 16 vCPUs (AMD EPYC).", "random changes to structures, with no calculation: 12 s on 4 vCPUs (Intel Xeon).", "relaxations with a learned potential, and not DFT (142 atoms): 19 s on one shared H100.", "r²SCAN+rVV10 relaxations of a coverage's candidates in our DFT code, with other functionals' single points (142 atoms): 4,600 s on 16 vCPUs (AMD EPYC).", "r²SCAN+rVV10 relaxations of the surfaces that products leave behind, in our DFT code, with other functionals' single points (139 atoms): 3,038 s on 16 vCPUs (AMD EPYC)."]}